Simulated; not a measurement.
{"formula": "MgNb2Co3Bi3", "space_group": "Cc", "property": "band gap under pressure", "method": {"name": "r²SCAN, from cells of slightly less and more volume with the shape and atoms relaxed, at 0 K", "program": "dft", "known_error": "In our tests of r²SCAN on nine mostly stiff crystals without moments, the gap's dE/d ln V was on average 1.0 eV from the measured one and its dE/dP 7 meV per GPa, though a soft crystal's error per GPa can be many times that."}, "notes": ["The slopes leave out spin–orbit coupling, which can change them.", "The remaining notes are on the crystal's structure and ground state.", "r²SCAN puts the magnetic metals Cr, Fe and Co too low in energy beside many of their compounds, so one that has been made can seem unstable, most of all where that element is among its competing phases."], "caution": "Some of these results are doubtful; see the notes after them.", "values": {"gap_slope_with_pressure_meV_per_GPa": 9.7, "gap_slope_with_log_volume_eV": -1.25, "least_direct_gap_slope_with_log_volume_eV": -0.59, "hydrostatic_bulk_modulus_GPa": 128}, "structure": {"cell": {"a": 7.438, "b": 12.885, "c": 7.434, "beta": 109.5}, "sites": [["Mg", "4a", 0, 0.0861, 0], ["Nb", "4a", 0.0004, 0.2514, 0.4909], ["Nb", "4a", 0.4909, 0.0837, 0.4914], ["Co", "4a", 0.1018, 0.4162, 0.3603], ["Co", "4a", 0.1279, 0.2602, 0.8598], ["Co", "4a", 0.138, 0.0952, 0.385], ["Bi", "4a", 0.2348, 0.0811, 0.75], ["Bi", "4a", 0.2504, 0.254, 0.2387], ["Bi", "4a", 0.2559, 0.4223, 0.7422]], "relaxed_in": "r²SCAN", "starting_structure": "a calculated one from the Open Quantum Materials Database"}, "ground_state": {"method": "r²SCAN", "program": "dft", "energy_above_hull_meV_per_atom": 68, "band_gap_eV": 1.02, "band_gap_with_spin_orbit_eV": 1.01, "magnetic_order": "none"}, "notes_on_the_results": {"notes": ["With 2% less and more volume (steps of 0.02 in ln V), and the shape and atoms relaxed, the pressure changes by +2.69 and −2.44 GPa, which is a bulk modulus of 128 GPa. Each 1% of volume changes a by 0.34%, b by 0.33% and c by 0.33%, and the angles too.", "The r²SCAN gap changes by +25 meV when squeezed and by −25 meV when stretched, so dE/d ln V is −1.25 eV and dE/dP is 9.7 meV per GPa.", "The least direct gap changes by +12 meV when squeezed and by −12 meV when stretched, so its dE/d ln V is −0.59 eV and its dE/dP is 4.6 meV per GPa.", "A slope of under 1 eV in the volume is within the method's error, so even its sign is unsure.", "The remaining notes are on the crystal's structure and ground state.", "Spin–orbit coupling narrows the gap in r²SCAN little, if at all. In our tests on such compounds of Pb, Bi or Po, that gap was typically 20 to 30% narrower than HSE06's, which may itself be too wide."]}, "run_times": {"this_property": ["r²SCAN relaxation in a fixed cell, 7 runs (18 atoms, 5×5×5 k-mesh): from 22 s (1 step) to 83 s (3 steps) on 16 vCPUs, summing to 7.6 min.", "r²SCAN single point with band energies, 3 runs (18 atoms, 3×3×3 k-mesh, bands at 27 k-points): 62 to 65 s each on 4 vCPUs (Intel Xeon), summing to 3.2 min.", "Together these used 2.2 vCPU-hours."]}}